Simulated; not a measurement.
{"formula": "Ba2MnPuS5", "space_group": "Cmc2_1", "property": "magnetic ground state among collinear orders", "method": {"name": "r²SCAN+rVV10", "program": "dft", "known_error": "On compounds of Ce, Yb and the actinides in our tests, it told rightly whether a magnet has a net moment or is an antiferromagnet in 29 of 41, and gave moments to 30 of 43 that have no magnetic order."}, "notes": ["The moments are spins alone, and a site's is that within a sphere whose radius is about 0.4 of its atom's shortest bond.", "A label such as S1 counts that element's sites, in the structure's order.", "The values with spin–orbit coupling rest on a further run, with no atom moved and the spins started along c. All the others leave it out. A small change in an actinide's spin doesn't show that the coupling matters little.", "A partly filled 5f shell has several states in r²SCAN, and a calculation can end in one that is up to 0.1 eV per atom above the lowest, with another gap and another ranking of the magnetic orders.", "The moments on plutonium are the spins alone, without the orbital moment, which opposes the spin and is usually as large or larger. The real moments on plutonium, and their order, may be quite different, or they may vanish. With five 5f electrons plutonium's real moment is about 1 μB at most, and with six it is zero, so a larger spin here doesn't mean a larger real moment.", "r²SCAN puts the filled 5f levels of plutonium too high and the empty ones too low, so the real gap may be much wider than r²SCAN's."], "caution": "Some of these results are doubtful; see the notes after them.", "values": {"magnetic_order": "antiferromagnetic", "kind_of_order_is_decided_in_this_method": true, "net_moment_μB_per_formula_unit": 0.0, "site_moments_μB": {"Mn": [3.98, -3.98], "Pu": [4.04, -4.04], "S1": [0.05, -0.05], "S4": [0.06, -0.06], "S5": [0.03, -0.03]}, "with_spin_orbit": {"sizes_of_spin_moments_μB": {"Mn": 3.98, "Pu": 3.81}}, "without_it_on_the_same_k_points": {"sizes_of_spin_moments_μB": {"Mn": 3.98, "Pu": 4.04}}, "list_of_orders": [{"order": "parallel spins", "energy_meV_per_magnetic_atom": 0}, {"order": "the ground state's order (spins opposed in half of the Mn–Pu pairs at 3.52 Å, none at 6.28 Å and all of the Mn–Mn pairs at 6.64 Å)", "energy_meV_per_magnetic_atom": 1.4}, {"order": "spins opposed in none of the Mn–Pu pairs at 3.52 Å, none at 6.28 Å and all of the Mn–Mn pairs at 6.64 Å", "energy_meV_per_magnetic_atom": 1.8}, {"order": "spins opposed in all of the Mn–Pu pairs at 3.52 Å, none at 6.28 Å and none of the Mn–Mn pairs at 6.64 Å", "energy_meV_per_magnetic_atom": 65}, {"order": "Mn opposed to Pu (spins opposed in all of the Mn–Pu pairs at 3.52 Å, all at 6.28 Å and none of the Mn–Mn pairs at 6.64 Å)", "energy_meV_per_magnetic_atom": 71}]}, "structure": {"cell": {"a": 4.17, "b": 17.677, "c": 12.716}, "sites": [["Ba", "4a", 0, 0.1102, 0], ["Ba", "4a", 0, 0.1258, 0.3674], ["Mn", "4a", 0, 0.4456, 0.2468], ["Pu", "4a", 0, 0.2034, 0.6673], ["S", "4a", 0, 0.0503, 0.6534], ["S", "4a", 0, 0.291, 0.0292], ["S", "4a", 0, 0.3121, 0.3082], ["S", "4a", 0, 0.3509, 0.6811], ["S", "4a", 0, 0.4975, 0.9107]], "relaxed_in": "r²SCAN+rVV10", "starting_structure": "a calculated one from the Alexandria database"}, "ground_state": {"method": "r²SCAN+rVV10", "program": "dft", "energy_above_hull_meV_per_atom": 12}, "notes_on_the_results": {"notes": ["By their coarse meshes of k-points, the list's energies can be several meV off.", "Spins are opposed in half of the Mn–Pu pairs at 3.51 Å and in all of the Mn–Mn pairs at 4.17 Å. The spins form (112) layers 1.7 Å apart, two up and two down.", "This is the lowest state found from 15 collinear starts. The list's distances and energies, per Mn or Pu atom, are from rougher runs with fewer k-points, on the structure relaxed from parallel spins. With the two compared states relaxed and with the full k-points, this state lies 2.2 meV per Mn or Pu atom below parallel spins. The list leaves out further states, from +2.9 up. In the list, the states at 0, +65 and +71 are metals.", "In its magnetic order, a distortion strains the crystal by up to 0.4% and shifts atoms by up to 0.03 Å, which is averaged out in the structure that is given.", "The ground state's band edges weren't searched for again with spin–orbit coupling, so its gap with that may be too wide."]}}